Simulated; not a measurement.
{"formula": "Ag6TaF12", "space_group": "R-3", "property": "magnetic ground state among collinear orders", "method": {"name": "r²SCAN", "program": "dft", "known_error": "On oxides and halides that come out as metals without a U in our tests, it told rightly whether a magnet has a net moment or is an antiferromagnet in 25 of 44, and gave moments to 32 of 38 that have no magnetic order. Its competing phases and elements may have used one too. Put on one zero, their energies agreed within 0.13 meV per atom in nine of ten, but about one magnetic run in fifty ended in another state."}, "notes": ["The moments are spins alone, and a site's is that within a sphere whose radius is about 0.4 of its atom's shortest bond.", "A label such as F1 counts that element's sites, in the structure's order.", "The values with spin–orbit coupling rest on a further run, with no atom moved and the spins started along c. All the others leave it out.", "Without a U, r²SCAN can turn an insulating oxide or halide with moments into a metal.", "r²SCAN can give a metal moments that are too large, or that the real one lacks, and can choose the wrong order."], "caution": "Some of these results are doubtful; see the notes after them.", "structure": {"cell": {"a": 10.246, "c": 9.966}, "sites": [["Ag", "18f", 0.0296, 0.2393, 0.6376], ["Ta", "3a", 0, 0, 0], ["F", "18f", 0.0145, 0.2306, 0.3935], ["F", "18f", 0.0586, 0.1733, 0.8902]], "relaxed_in": "r²SCAN", "starting_structure": "a calculated one from the Alexandria database"}, "values": {"magnetic_order": "ferromagnetic", "kind_of_order_is_decided_in_this_method": false, "net_moment_μB_per_formula_unit": 1.0, "magnetisation_T": 0.039, "site_moments_μB": {"Ag": 0.11, "F1": 0.05}, "spin_polarisation_at_fermi_level_percent": -90, "whole_band_gap_of_the_insulating_spin_eV": 1.8, "with_spin_orbit": {"net_spin_moment_μB_per_formula_unit": 0.96}, "without_it_on_the_same_k_points": {"net_spin_moment_μB_per_formula_unit": 1.0}, "list_of_orders": [{"order": "parallel spins", "energy_meV_per_magnetic_atom": 0}, {"order": "no moments", "energy_meV_per_magnetic_atom": 4.8}]}, "ground_state": {"method": "r²SCAN", "program": "dft", "energy_above_hull_meV_per_atom": 52}, "notes_on_the_results": {"notes": ["By their coarse meshes of k-points, the list's energies can be several meV off.", "The polarisation is averaged over about 0.1 eV, and is negative since it favours the minority spin.", "The magnetic order is undecided, since a rougher run with opposed spins, which are slight within the atomic spheres, ended near or below parallel spins and wasn't followed up. The values are for the lowest of the other states.", "No state is clearly lower than this one, of those found from eight collinear starts. The list's distances and energies, per Ag, are from rougher runs with fewer k-points, on the structure relaxed from parallel spins. With the two compared states relaxed and with the full k-points, the best other state lies 4.6 meV per Ag higher. One rougher run, whose opposed spins are slight within the atomic spheres, ended 1.7 meV per Ag above parallel spins, and isn't counted among the other states. So their lead may be smaller.", "The ground state's Fermi level lies about 0.2 eV below a gap of about 1.5 eV, with 1 hole between them for every 19 atoms. It is a half-metal, with its gap in the majority spin. The polarisation's average reaches an edge of that gap, so the polarisation isn't a half-metal's 100% in the other spin, and the crystal may only be near one."]}}